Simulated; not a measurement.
{"material": "ZnO with Mg on 16.7% of the cation sites, as a (0001) film at 0% biaxial strain", "wanted": "its permittivity, stiffness and piezoelectric constants", "series": ["ZnO with n Mg on cation sites, in a cell of 48 formula units, as a film at 0% strain: the number n changes", "ZnO with 8 Mg on cation sites, in a cell of 48 formula units, as a film: the strain changes"], "method": "Plane-wave PAW DFT in our DFT code, at 0 K, in a neutral periodic cell of 48 formula units, Zn40Mg8O48, with a smooth cutoff centred at 570 eV (510 in HSE06). Structures were searched with the learned potential PET-MAD, and relaxed on the forces of r²SCAN+rVV10. The cations are in one fixed quasi-random arrangement. The film is a bulk cell with no surfaces, whose plane is held at this strain from the same composition's stress-free wurtzite phase (positive is tensile). Its height is free. Values in r²SCAN, PBEsol and LDA are each relaxed again in that functional, on its own lattice. Gaps are between the last filled and the first empty level on four k-points that include Γ, after a search for lower electronic states, and HSE06's are on the r²SCAN+rVV10 structures. Optical permittivities and Born charges are by perturbation theory, on k-points that our DFT code refines. The ions' harmonic response, the stiffness and the Berry phases are by finite differences on a shifted 2×2×2 k-mesh.", "definitions": "Permittivities are relative and at fixed strain, stiffnesses are at fixed field, and piezoelectric constants are the proper ones. All are those of one domain, with no part from moving walls, hopping defects or a change of phase. Axis 3 is c, from a cation to the anion that it bonds along c, and the tensors are averaged about it. d33f = e33/C33 and e31f = e31 − e33·C13/C33 are a clamped film's, kt² = e33²/(e33² + ε₀·ε33·C33), and the sound speed is the longitudinal one at open circuit. Stiffnesses are the slopes of the stress in the strained state, and C13 is that of σ3. The effective polar frequency is that at which one vibration with all the Born charges' strength would give the ions' part of the permittivity. The shifts are means along axis 3, for a field or a strain along it, and linearity is tested only there. Coordinations are Hoppe's effective ones.", "known_errors": ["Mean errors of r²SCAN+rVV10 against measurements at room temperature, with marks that were set beforehand: undoped wurtzites' stiffness, 5% on 15 values (mark 10%); undoped wurtzites' piezoelectric constants, 17% on 6 values (mark 20%); undoped wurtzites' static permittivity, 8% on 5 values (mark 15%); d33 in wurtzite alloys other than AlScN, 57% on 4 values (mark 30%), which misses; their gain in d33, 37% on 6 changes with doping (mark 50%); wurtzites' optical permittivity, 12% on 11 values (mark 10%) and 37% on 5 changes with doping (mark 50%), which misses.", "For ZnO and its alloys alone, the sizes were off by these amounts: static permittivity +12 to +18% (2 values); constants e +9 to +43% (3 values); constants d +71 to +122% (2 values); stiffness −19 to +14% (5 values); optical permittivity +13 to +20% (7 values).", "Most alloys' measured values are films' or resonators', and laboratories differ by up to about half, so that error may not all be the method's. Strained films, GaN's piezoelectric constants and hosts other than AlN, GaN and ZnO weren't checked against measurements.", "Against denser k-meshes, in three alloys, the semilocal permittivities, stiffnesses and e33 moved by 0.2% at most, and the shears' e by under 2%.", "In 8 polar cells VASP, along our DFT code's patterns of shifts, differed on average by 12.6% in the ions' part of ε33, 1.2% in e33 and 0.3% in C33.", "In 12 nitride alloys, the standard deviation between two or three quasi-random arrangements was 0 to 8% in e33, 1 to 12% in d33f and 0 to 5% in ε33."], "phases": {"wurtzite": {"static_permittivity_33": {"r²SCAN+rVV10": 8.8, "r²SCAN": 8.92, "PBEsol": 9.79, "LDA": 9.17}, "static_permittivity_11": {"r²SCAN+rVV10": 7.92, "r²SCAN": 8.0, "PBEsol": 8.84, "LDA": 8.33}, "optical_permittivity_33": {"r²SCAN+rVV10": 4.04, "r²SCAN": 4.0, "PBEsol": 4.65, "LDA": 4.51}, "optical_permittivity_11": {"r²SCAN+rVV10": 3.97, "r²SCAN": 3.93, "PBEsol": 4.55, "LDA": 4.42}, "e33_C_per_m2": {"r²SCAN+rVV10": 1.37, "r²SCAN": 1.31, "PBEsol": 1.3, "LDA": 1.37}, "e31_C_per_m2": {"r²SCAN+rVV10": -0.66, "r²SCAN": -0.63, "PBEsol": -0.64, "LDA": -0.68}, "e15_C_per_m2": {"r²SCAN+rVV10": -0.51, "r²SCAN": -0.48, "PBEsol": -0.48, "LDA": -0.52}, "d33f_pm_per_V": {"r²SCAN+rVV10": 6.53, "r²SCAN": 6.27, "PBEsol": 6.38, "LDA": 6.14}, "e31f_C_per_m2": {"r²SCAN+rVV10": -1.41, "r²SCAN": -1.32, "PBEsol": -1.31, "LDA": -1.41}, "thickness_coupling_kt2_percent": {"r²SCAN+rVV10": 10.3, "r²SCAN": 9.5, "PBEsol": 8.7, "LDA": 9.4}, "C33_GPa": {"r²SCAN+rVV10": 211, "r²SCAN": 210, "PBEsol": 204, "LDA": 223}, "C11_GPa": {"r²SCAN+rVV10": 209, "r²SCAN": 208, "PBEsol": 200, "LDA": 217}, "C12_GPa": {"r²SCAN+rVV10": 129, "r²SCAN": 124, "PBEsol": 120, "LDA": 133}, "C13_GPa": {"r²SCAN+rVV10": 114, "r²SCAN": 109, "PBEsol": 106, "LDA": 119}, "C44_GPa": {"r²SCAN+rVV10": 39, "r²SCAN": 41, "PBEsol": 38, "LDA": 40}, "sound_speed_along_c_km_per_s": {"r²SCAN+rVV10": 6.67, "r²SCAN": 6.65, "PBEsol": 6.52, "LDA": 6.72}, "gap_eV": {"r²SCAN+rVV10": 1.62, "r²SCAN": 1.67, "PBEsol": 1.11, "LDA": 1.2, "HSE06": 2.96}, "lattice_constants_A": {"r²SCAN+rVV10": [3.232, 5.18], "r²SCAN": [3.241, 5.195], "PBEsol": [3.236, 5.198], "LDA": [3.195, 5.138]}, "what_explains_them_in_r²SCAN+rVV10": {"c_over_a": 1.603, "mean_u": 0.3812, "least_and_most_buckling_of_a_column_A": [0.61, 0.62], "volume_per_cation_site_A3": 23.42, "density_g_per_cm3": 5.284, "by_element": {"Zn": {"coordination": 4.0, "bond_A": 1.969, "bader_charge_e": 1.28, "born_charge_11_33_e": [2.05, 2.1], "shift_against_O_pm_per_MV_per_cm": 0.3, "shift_against_O_pm_per_percent_of_strain": 1.36}, "Mg": {"coordination": 4.0, "bond_A": 1.959, "bader_charge_e": 1.74, "born_charge_11_33_e": [1.91, 1.97], "shift_against_O_pm_per_MV_per_cm": 0.25, "shift_against_O_pm_per_percent_of_strain": 1.48}, "O": {"coordination": 4.0, "bond_A": 1.967, "bader_charge_e": -1.36, "born_charge_11_33_e": [-2.02, -2.08]}}, "mean_stress_in_the_plane_GPa": 0.0, "effective_polar_frequency_11_33_per_cm": [423, 395], "ions'_part_of_the_permittivity_33": {"linear": 4.76, "between fields of ±1 MV/cm": 4.76}, "with_the_ions_clamped": {"e33_C_per_m2": -0.59, "C33_GPa": 304}, "ions'_part_of_e33_C_per_m2": {"linear": 1.96, "between strains of ±0.5%": 1.96}}}}, "changes": {"from": "ZnO with Mg on 16.7% of the cation sites, stress-free", "the wurtzite phase's static permittivity along c": {"r²SCAN+rVV10": 0.0, "r²SCAN": 0.0, "PBEsol": 0.0, "LDA": 0.0, "methods_agree_on_the_sign": "too close to tell"}, "the wurtzite phase's e33, in C/m²": {"r²SCAN+rVV10": -0.01, "r²SCAN": -0.01, "PBEsol": 0.0, "LDA": 0.0, "methods_agree_on_the_sign": "too close to tell"}, "the wurtzite phase's d33 with its plane clamped, in pm/V": {"r²SCAN+rVV10": -0.01, "r²SCAN": -0.01, "PBEsol": 0.0, "LDA": 0.01, "methods_agree_on_the_sign": "too close to tell"}, "the wurtzite phase's thickness coupling kt², in %": {"r²SCAN+rVV10": -0.1, "r²SCAN": 0.0, "PBEsol": 0.0, "LDA": 0.0, "methods_agree_on_the_sign": "too close to tell"}, "the wurtzite phase's C33, in GPa": {"r²SCAN+rVV10": 0, "r²SCAN": 0, "PBEsol": 0, "LDA": 0, "methods_agree_on_the_sign": "too close to tell"}}, "r²SCAN+rVV10_structure_of_the_wurtzite_phase": {"cell_A": [[9.695, 0.0, 0.0], [0.0, 11.195, 0.0], [0.0, 0.0, 10.359]], "fractional_positions": {"Zn": "0.0001 0.9997 0.9991; 0.1668 0.2499 0.9995; 0.9995 0.1665 0.2495; 0.1664 0.4168 0.2498; 0.9996 0.9996 0.4994; 0.1665 0.2503 0.4993; 0.0003 0.1674 0.7495; 0.1688 0.4173 0.7495; 0.0012 0.5003 0.0002; 0.1663 0.7502 0.0003; 0.0000 0.6673 0.2493; 0.1651 0.9168 0.2500; 0.9991 0.4989 0.4998; 0.1661 0.7504 0.5000; 0.0000 0.6671 0.7490; 0.1666 0.9170 0.7496; 0.3332 0.9999 0.0010; 0.5006 0.2508 0.0002; 0.3333 0.1677 0.2502; 0.5013 0.4164 0.2512; 0.5002 0.2497 0.4996; 0.3339 0.1652 0.7500; 0.3341 0.4995 0.0028; 0.4985 0.7508 0.0010; 0.5013 0.9164 0.2504; 0.5006 0.7498 0.5007; 0.4990 0.9160 0.7503; 0.8329 0.2494 0.9996; 0.6674 0.1652 0.2502; 0.6668 0.9991 0.5009; 0.8332 0.2504 0.5005; 0.6663 0.1671 0.7498; 0.8338 0.4177 0.7511; 0.6654 0.4997 0.0014; 0.8346 0.7505 0.9998; 0.8332 0.9167 0.2497; 0.6683 0.5002 0.5011; 0.8325 0.7493 0.4998; 0.6669 0.6670 0.7509; 0.8343 0.9164 0.7501", "Mg": "0.3333 0.0000 0.4987; 0.4995 0.4162 0.7494; 0.3325 0.6685 0.2502; 0.3325 0.5002 0.4997; 0.3323 0.6662 0.7505; 0.6665 0.9999 0.9987; 0.8331 0.4158 0.2485; 0.6663 0.6673 0.2485", "O": "0.9995 0.0002 0.1898; 0.1664 0.2501 0.1901; 0.9997 0.1666 0.4403; 0.1668 0.4169 0.4407; 0.0000 0.0005 0.6901; 0.1674 0.2501 0.6904; 0.0001 0.1667 0.9401; 0.1676 0.4168 0.9405; 0.9993 0.4999 0.1908; 0.1666 0.7503 0.1906; 0.9997 0.6662 0.4405; 0.1669 0.9171 0.4406; 0.0006 0.4998 0.6906; 0.1671 0.7500 0.6909; 0.0003 0.6666 0.9398; 0.1670 0.9168 0.9403; 0.3333 0.0001 0.1920; 0.5007 0.2500 0.1909; 0.3333 0.1662 0.4407; 0.4998 0.4172 0.4426; 0.3332 0.9995 0.6883; 0.4998 0.2502 0.6906; 0.3338 0.1665 0.9407; 0.4997 0.4168 0.9391; 0.3340 0.5012 0.1934; 0.4995 0.7496 0.1915; 0.3330 0.6663 0.4402; 0.4997 0.9167 0.4411; 0.3349 0.5009 0.6893; 0.4990 0.7490 0.6915; 0.3329 0.6661 0.9405; 0.5000 0.9171 0.9409; 0.6668 0.9995 0.1882; 0.8331 0.2499 0.1904; 0.6670 0.1659 0.4408; 0.8331 0.4163 0.4383; 0.6666 0.9997 0.6918; 0.8333 0.2508 0.6908; 0.6664 0.1661 0.9405; 0.8334 0.4169 0.9421; 0.6675 0.5005 0.1918; 0.8328 0.7499 0.1905; 0.6664 0.6664 0.4385; 0.8331 0.9162 0.4403; 0.6663 0.4999 0.6917; 0.8330 0.7500 0.6903; 0.6664 0.6670 0.9421; 0.8328 0.9170 0.9405"}}, "run_times": ["one phase's search with PET-MAD, and its r²SCAN+rVV10 relaxations in our DFT code (96 atoms): 92 s on 4 vCPUs (AMD EPYC).", "one phase's search with PET-MAD, and its r²SCAN+rVV10 relaxations in our DFT code (96 atoms): 80 s on 8 vCPUs (AMD EPYC).", "one phase's r²SCAN+rVV10 relaxations in our DFT code as a clamped film, with starts and steps from PET-MAD (96 atoms): 119 s on 8 vCPUs (AMD EPYC).", "r²SCAN+rVV10 relaxations and responses to fields and strains, for 1 phase, in our DFT code (96 atoms): 108 s on one H200.", "the phases relaxed again in r²SCAN, in our DFT code, with steps from PET-MAD (96 atoms): 59 s on 8 vCPUs (AMD EPYC).", "r²SCAN relaxations and responses to fields and strains, for 1 phase, in our DFT code (96 atoms): 73 s on one H200.", "the phases relaxed again in PBEsol, in our DFT code, with steps from PET-MAD (96 atoms): 65 s on 8 vCPUs (AMD EPYC).", "PBEsol relaxations and responses to fields and strains, for 1 phase, in our DFT code (96 atoms): 72 s on one H200.", "the phases relaxed again in LDA, in our DFT code, with steps from PET-MAD (96 atoms): 74 s on 8 vCPUs (AMD EPYC).", "LDA relaxations and responses to fields and strains, for 1 phase, in our DFT code (96 atoms): 68 s on one H200.", "HSE06 single points in our DFT code, with a search for lower electronic states (96 atoms): 16 s on one H200."]}